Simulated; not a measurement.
{"formula": "NiAu5", "space_group": "Cmmm", "property": "electric field gradients and quadrupole couplings", "method": {"name": "r²SCAN", "program": "our DFT code", "known_error": "These runs use our DFT code's usual PAW data, as the ground state did."}, "notes": ["The gradients are for atoms at rest. Vzz is the tensor's principal value of largest size. A coupling is the size of eQVzz/h, for the isotope's tabulated quadrupole moment Q (Stone, IAEA, INDC(NDS)-0833, 2021). A site's number counts its element's sites in the structure's order.", "Spin–orbit coupling is left out, which can move the gradients at and beside Au. In our tests it moved some heavy elements' by next to nothing, and Bi's in Bi₂Se₃ by over half.", "The gradients are those of the magnetic state, whose order, uneven filling of the orbitals or slight distortion can give a site a gradient or an asymmetry that the structure's symmetry forbids. Where it makes a site's atoms differ, the largest is given. An NQR line leaves out the hyperfine field of that order, which would split it."], "caution": "Some of these results are doubtful; see the notes after them.", "values": {"sites": {"Ni": {"Vzz_1e21_V_per_m2": -5.43, "asymmetry": 0.05, "isotope": "61Ni", "quadrupole_coupling_size_MHz": 21.3, "highest_NQR_line_MHz": 10.6}, "Au1": {"Vzz_1e21_V_per_m2": -3.01, "asymmetry": 0.14, "Vzz_axis": "along b", "isotope": "197Au", "quadrupole_coupling_size_MHz": 39.8, "highest_NQR_line_MHz": 20.0}, "Au2": {"Vzz_1e21_V_per_m2": -1.14, "asymmetry": 0.29, "Vzz_axis": "along c", "isotope": "197Au", "quadrupole_coupling_size_MHz": 15.0, "highest_NQR_line_MHz": 7.62}, "Au3": {"Vzz_1e21_V_per_m2": -2.85, "asymmetry": 0.53, "Vzz_axis": "along a", "isotope": "197Au", "quadrupole_coupling_size_MHz": 37.7, "highest_NQR_line_MHz": 19.7}}}, "structure": {"cell": {"a": 4.084, "b": 12.153, "c": 3.965}, "sites": [["Ni", "2a", 0, 0, 0], ["Au", "2c", 0.5, 0, 0.5], ["Au", "4i", 0, 0.3376, 0], ["Au", "4j", 0, 0.1598, 0.5]], "relaxed_in": "r²SCAN", "starting_structure": "a calculated one from the Alexandria database"}, "ground_state": {"method": "r²SCAN", "program": "our DFT code", "energy_above_hull_meV_per_atom": 66, "magnetic_order": "antiferromagnetic", "kind_of_order_is_decided_in_this_method": false}, "notes_on_the_results": {"notes": ["At Au2, a coarser mesh of k-points changes the gradient by 18%.", "By Löwdin's projections in our DFT code, Au1's d orbitals hold 9.75 electrons, and dxy + dx²−y² − (dxz + dyz)/2 − dz² is +0.01, with z along the axis of Vzz; Au2's d orbitals hold 9.76 electrons, and dxy + dx²−y² − (dxz + dyz)/2 − dz² is 0.00, with z along the axis of Vzz; Au3's d orbitals hold 9.76 electrons, and dxy + dx²−y² − (dxz + dyz)/2 − dz² is 0.00, with z along the axis of Vzz. These counts move charge from anions to cations, so they compare only between sites with like neighbours, and to about 0.03 electron. A positive imbalance makes Vzz more positive, but uneven p orbitals, which aren't counted, often outweigh it.", "The gradient at Au1, Au2 and Au3 is less sure than the known error says. Those of linear gold(I) were 11 to 38% too small, and those of square-planar gold(III) up to 1.9 mm/s off, most of all where the measured one is near zero.", "The gradient at Ni is less sure than the known error says. In our repeats of gradients over 0.3 × 10²¹ V/m² that passed our other checks, our DFT code's and VASP's sizes differed by over a quarter at 17 of 48 sites of Ni, against 4% of the sites of most other elements.", "At Ni, a coarser mesh of k-points may change the gradient by up to a quarter, or by 0.04 × 10²¹ V/m² where it is small.", "The remaining notes are on the crystal's structure and ground state.", "The magnetic order is undecided, since the lowest states are too close to rank with confidence. Only some starts reach its moments, and DFT often gives such a metal moments that the real one lacks, so this one's may not be real."]}, "run_times": {"this_property": ["Our DFT code, r²SCAN single point with electric field gradients (12 atoms, 968 k-points, spin-polarised): 8.8 min on 16 vCPUs (Intel Xeon).", "Our DFT code, r²SCAN single point with electric field gradients on a coarser k-mesh as a check (12 atoms, 486 k-points, spin-polarised): 1.7 min on 16 vCPUs (Intel Xeon).", "Our DFT code, r²SCAN single point, 2 runs (12 atoms, 486 k-points, spin-polarised): 1.9 to 2.7 min each on 16 vCPUs.", "Together these used 4.0 vCPU-hours."]}}